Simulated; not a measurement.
{"conductor": "Re (hcp)", "boundary": "(22-43)[1-100] symmetric tilt boundary", "disorientation_deg": 50, "series": ["The resistance of grain boundaries in Re (hcp): symmetric tilt about [1-100]", "The resistance of grain boundaries in Re (hcp): twins by 180° about the boundary's normal", "The resistance of the (22-43)[1-100] symmetric tilt boundary in hcp conductors"], "method": "Landauer transmission at zero bias between two semi-infinite perfect crystals, from plane-wave PAW DFT in our DFT code, in r²SCAN, PBEsol, LAK (the meta-GGA of Lebeda, Aschebrock and Kümmel) and PBEsol+SOC (with spin–orbit coupling), all on one structure. The junction's potential comes from a slab of 172 atoms, with about 15 Å or more of each crystal, k-points that span 38 Å or more, a Gaussian smearing of 0.1 eV and no search for lower electronic states. Each crystal's potential comes from a bulk run of its own. The plane waves fade out smoothly around 420 eV in r²SCAN, 330 eV in PBEsol, 570 eV in LAK and 330 eV in PBEsol+SOC. The conductance per area, G, is averaged over the electrons' energies at 300 K, with the atoms at rest, and is summed over 515 inequivalent k-points in r²SCAN, which the program refined. With G₁ and G₂ the perfect crystals' ballistic conductances, the specific resistance is 1/G − (1/G₁ + 1/G₂)/2, a formula that takes the arriving electrons' directions to be randomised. 1 fΩ m² is 10⁻¹⁵ Ω m². In r²SCAN, PBEsol, LAK and PBEsol+SOC we left out the program's second self-consistent run, at 300 K and on refined k-points.", "structure_found_by": "The clean boundary is flat, ordered and at 0 K. 8,958 trials on interatomic potentials, ranked by the learned potential PET-MAD, proposed its forms. r²SCAN relaxed the best in a periodic bicrystal, whose boundaries are about 12 Å apart, and this is the lowest that ended soundly, or the simplest that ties with it. It was then set between two perfect crystals at r²SCAN's lattice, which were held at the offset of that bicrystal's grains, and r²SCAN relaxed the 24 Å between them again, in a slab with about 7 Å or more of each.", "tests": "On 15 ordered grain boundaries in 11 conductors, 25 Å of each crystal in the slab changed the resistance by at most 0.5%. Relaxing a region about 10 Å thicker around each of those boundaries changed its resistance by at most 2%. As a second code, SIESTA with TBtrans repeated 200 of our smaller ordered boundaries in PBEsol, on the same structures and by the same formula. Of those, 95 had a guest, and 183 were drawn at random. It gave no result on 2 more. Our DFT code's whole resistance differed from SIESTA's by a median 1.3%, and by at most 20%.", "lab_check": "This method missed its lab check. As a share of what measured polycrystals show for each boundary crossed, which is itself uncertain by up to twofold, the median resistance of clean coincidence boundaries was about 90% in Al, 20% in Cu and 20% in Ni. Against less certain measurements it was about 50% in Au and 80% in Mo. Aluminium's coherent twin resisted 9 times as much as in its one measurement, in each of two programs. Earlier studies by this method missed too, as real boundaries in bulk metals resisted more than the calculated ones.", "results": {"r²SCAN": {"specific_resistance_fOhm_m2": 0.995, "conductance_per_fOhm_m2": 0.5449, "perfect_crystal's_ballistic_conductance_per_fOhm_m2": 1.19, "percent_of_channels_reflected": 54.2, "program's_estimate_of_the_k_sum's_error_in_the_conductance_percent": 0.7}, "PBEsol": {"specific_resistance_fOhm_m2": 0.945, "conductance_per_fOhm_m2": 0.5675, "perfect_crystal's_ballistic_conductance_per_fOhm_m2": 1.22, "percent_of_channels_reflected": 53.6, "program's_estimate_of_the_k_sum's_error_in_the_conductance_percent": 0.7}, "LAK": {"specific_resistance_fOhm_m2": 1.11, "conductance_per_fOhm_m2": 0.4968, "perfect_crystal's_ballistic_conductance_per_fOhm_m2": 1.1, "percent_of_channels_reflected": 55.0, "program's_estimate_of_the_k_sum's_error_in_the_conductance_percent": 0.7}, "PBEsol+SOC": {"specific_resistance_fOhm_m2": 1.17, "conductance_per_fOhm_m2": 0.4542, "perfect_crystal's_ballistic_conductance_per_fOhm_m2": 0.969, "percent_of_channels_reflected": 53.1, "program's_estimate_of_the_k_sum's_error_in_the_conductance_percent": 0.8}}, "range_across_methods_as_percent_of_their_mean": 21.3, "resistivity_that_one_such_boundary_across_a_line_every_10_nm_would_add_uOhm_cm": {"r²SCAN": 9.95, "PBEsol": 9.45, "LAK": 11.1, "PBEsol+SOC": 11.7}, "copper_calculated_likewise": {"boundary": "Σ5 (210)[001] symmetric tilt boundary", "specific_resistance_fOhm_m2": {"r²SCAN": 0.142, "PBEsol": 0.14, "LAK": 0.146}, "this_boundary's_over_that": {"r²SCAN": 7.0, "PBEsol": 6.7, "LAK": 7.6}}, "the_boundary": {"about": "In r²SCAN, for the clean boundary in the periodic bicrystal. A bond joins atoms within 3.32 Å. An atom is disturbed if its neighbours lie, as a root mean square, over a tenth of the shortest bond from their places in either grain. The grains are distorted even in their middles, so the bicrystal's two boundaries interact. ", "lattice_constants_A": [2.758, 2.758, 4.462], "energy_J_m2": 1.579, "excess_volume_A3_per_A2": 0.16, "repeat's_area_A2": 47.0, "the_boundary's_plane_is": "no mirror or glide plane", "disturbed_atoms_per_nm2": 29.8, "net_bonds_missing_per_nm2": 2.1, "shortest_distances_A": {"bicrystal": {"Re–Re": 2.46}, "bulk": {"Re–Re": 2.74}}}, "its_electrons": {"method": "r²SCAN", "percent_reflected_at_0.15_eV_below_the_Fermi_level_at_it_and_0.15_eV_above": [56, 54, 56], "least_and_most_Bader_charge_e": {"between_the_crystals": {"Re": [-0.06, 0.03]}, "in_the_lower_crystal": {"Re": 0.0}}}, "structure": {"repeat_in_the_plane_A": [[4.7775, 0.0, 0.0], [2.3887, 9.8364, 0.0]], "lower_crystal": {"fills_the_heights_below_A": -0.232, "vectors_A": [[4.7775, 0.0, 0.0], [2.3887, 9.8364, 0.0], [-2.3887, -4.6281, 0.6256]], "atoms_A": [["Re", 2.22, 4.918, 5.868], ["Re", 3.812, 6.942, 4.929]]}, "atoms_between_A": [["Re", 3.815, 4.621, -0.068], ["Re", 4.603, 7.234, 0.237], ["Re", 1.427, -0.006, 0.546], ["Re", 2.214, 2.603, 0.865], ["Re", 1.425, 5.212, 1.181], ["Re", 2.217, 7.8, 1.491], ["Re", 3.814, 0.576, 1.788], ["Re", 4.608, 3.184, 2.114], ["Re", 3.815, 5.781, 2.443], ["Re", 4.612, 8.398, 2.729], ["Re", 1.425, 1.135, 3.047], ["Re", 2.219, 3.791, 3.355], ["Re", 6.198, 6.357, 3.714], ["Re", 2.216, 8.973, 3.977], ["Re", 3.809, 1.719, 4.283], ["Re", 4.604, 4.341, 4.632], ["Re", 3.815, 6.964, 4.96], ["Re", 4.604, 9.514, 5.238], ["Re", 1.425, 2.3, 5.515], ["Re", 2.219, 4.933, 5.891], ["Re", 6.219, 7.541, 6.242], ["Re", 4.608, 0.295, 6.453], ["Re", 3.81, 2.853, 6.788], ["Re", 4.609, 5.591, 7.115], ["Re", 3.823, 8.124, 7.537], ["Re", 2.244, 0.84, 7.665], ["Re", 1.382, 3.467, 7.978], ["Re", 2.204, 6.143, 8.418], ["Re", 6.184, 8.693, 8.853], ["Re", 4.675, 1.264, 8.963], ["Re", 3.77, 4.078, 9.172], ["Re", 4.594, 6.668, 9.683], ["Re", 2.32, 1.976, 9.994], ["Re", 3.845, 9.236, 10.29], ["Re", 1.372, 4.67, 10.417], ["Re", 2.278, 7.336, 11.046], ["Re", 4.734, 2.656, 11.12], ["Re", 3.583, 5.105, 11.735], ["Re", 3.583, 0.069, 11.735], ["Re", 2.433, 2.656, 12.351], ["Re", 4.888, 7.336, 12.425], ["Re", 5.794, 4.67, 13.053], ["Re", 3.321, 9.236, 13.181], ["Re", 4.846, 1.976, 13.477], ["Re", 2.573, 6.668, 13.788], ["Re", 3.396, 4.078, 14.299], ["Re", 2.491, 1.264, 14.508], ["Re", 5.759, 8.693, 14.618], ["Re", 4.962, 6.143, 15.053], ["Re", 1.007, 3.467, 15.492], ["Re", 4.922, 0.84, 15.806], ["Re", 3.344, 8.124, 15.934], ["Re", 2.557, 5.591, 16.356], ["Re", 3.356, 2.853, 16.683], ["Re", 2.558, 0.295, 17.018], ["Re", 5.724, 7.541, 17.229], ["Re", 4.947, 4.933, 17.58], ["Re", 0.963, 2.3, 17.956], ["Re", 2.563, 9.514, 18.233], ["Re", 3.352, 6.964, 18.511], ["Re", 2.563, 4.341, 18.839], ["Re", 3.357, 1.719, 19.188], ["Re", 4.95, 8.973, 19.494], ["Re", 5.746, 6.357, 19.757], ["Re", 4.947, 3.791, 20.115], ["Re", 0.964, 1.135, 20.423], ["Re", 2.554, 8.398, 20.742], ["Re", 3.351, 5.781, 21.028], ["Re", 2.558, 3.184, 21.357], ["Re", 3.352, 0.576, 21.683], ["Re", 4.949, 7.8, 21.979], ["Re", 5.741, 5.212, 22.29], ["Re", 4.952, 2.603, 22.606], ["Re", 0.962, -0.006, 22.925], ["Re", 2.563, 7.234, 23.234], ["Re", 3.351, 4.621, 23.539]], "upper_crystal": {"fills_the_heights_above_A": 23.703, "vectors_A": [[-4.7775, 0.0, 0.0], [-2.3887, -9.8364, 0.0], [2.3887, 4.6281, 0.6256]], "atoms_A": [["Re", 4.946, 4.918, 17.603], ["Re", 3.354, 2.894, 16.665]]}}, "run_times": ["r²SCAN relaxation between two leads, in our DFT code (120 atoms): 198 s on 32 vCPUs (AMD EPYC).", "r²SCAN transmission in our DFT code (172 atoms): 186 s on one H100.", "PBEsol transmission in our DFT code (172 atoms): 195 s on one H100.", "LAK transmission in our DFT code (172 atoms): 234 s on one H100.", "PBEsol+SOC transmission in our DFT code (172 atoms): 1,307 s on one H100."]}